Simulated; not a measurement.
{"material": "amorphous Ti₄₅Nb₄₀Sc₁₀Zr₅ oxide", "nominal_atomic_percent": {"Nb": 12.7, "O": 68.25, "Sc": 3.17, "Ti": 14.29, "Zr": 1.59}, "how_its_cells_were_made": "The learned potential PET-MAD-S 1.6 cooled 6 melts of about 100 atoms (starting temperature 3400 to 4000 K) at 74 to 89 K/ps, with its pressure corrected to DFT's, to 45% of their starting temperature, and then to 300 K in a few ps. VASP, in r²SCAN+rVV10 without spin, then relaxed each glass's atoms and volume at 0 K. Springs kept the hot anions from pairing. So fast a quench leaves more disorder than a real glass has, and the composition may really crystallise or unmix.", "cell": "Number 5 of 6. One cell's values scatter about the glass's.", "atoms_in_the_cell": {"Nb": 13, "O": 69, "Sc": 3, "Ti": 14, "Zr": 2}, "structure": {"method": "A learned potential's quench, last relaxed in r²SCAN+rVV10 by our DFT code.", "cubic_cell_side_angstrom": 10.822, "positions_angstrom": {"Nb": [[8.44, 7.37, 2.21], [2.68, 7.47, 0.21], [8.09, 4.93, 9.97], [4.79, 4.17, 3.58], [10.55, 2.61, 3.2], [3.07, 3.01, 0.55], [7.87, 3.39, 5.64], [6.63, 2.34, 1.13], [0.97, 7.71, 3.3], [9.97, 10.27, 4.15], [5.14, 4.2, 8.89], [2.62, 10.4, 6.78], [3.85, 7.13, 7.49]], "O": [[2.04, 1.27, 6.21], [4.42, 2.58, 8.43], [4.17, 2.27, 4.71], [7.86, 5.83, 1.14], [9.91, 5.36, 10.77], [10.49, 8.31, 4.67], [2.49, 0.57, 2.76], [6.19, 10.48, 4.69], [0.01, 8.25, 9.2], [5.94, 7.89, 4.98], [5.11, 2.11, 0.05], [1.52, 3.86, 0.83], [2.38, 6.21, 6.65], [3.54, 10.66, 4.92], [0.63, 4.01, 6.54], [9.09, 8.7, 0.83], [6.52, 1.71, 2.98], [1.39, 3.09, 4.07], [1.39, 6.18, 10.3], [3.69, 3.1, 2.29], [7.03, 3.96, 8.58], [8.93, 9.57, 8.51], [8.42, 6.52, 3.81], [10.67, 6.91, 7.11], [8.13, 9.14, 3.53], [4.89, 5.91, 2.81], [2.7, 8.14, 3.75], [6.95, 0.9, 9.0], [8.46, 7.81, 6.51], [5.28, 9.73, 2.47], [6.86, 9.65, 7.11], [6.23, 4.04, 4.74], [1.26, 2.77, 9.02], [0.36, 0.82, 4.41], [8.39, 6.61, 9.06], [6.95, 0.12, 1.03], [6.14, 5.41, 10.28], [3.4, 4.79, 4.64], [9.16, 10.22, 5.9], [2.1, 9.11, 0.72], [5.73, 7.39, 7.89], [10.43, 6.93, 2.06], [6.05, 4.01, 1.82], [0.43, 9.55, 2.7], [3.66, 8.66, 6.37], [6.6, 7.76, 1.77], [8.02, 3.14, 0.23], [4.6, 0.29, 7.14], [0.95, 9.52, 6.77], [6.84, 8.76, 10.0], [0.18, 1.49, 1.8], [2.54, 0.05, 8.61], [10.4, 1.04, 8.33], [1.99, 6.55, 1.83], [8.93, 3.06, 4.18], [3.1, 7.68, 9.05], [4.53, 7.41, 0.55], [9.67, 4.26, 8.69], [9.06, 2.37, 6.81], [2.34, 1.23, 0.16], [3.82, 4.43, 10.38], [4.52, 5.24, 7.55], [0.14, 10.71, 10.64], [8.43, 4.98, 6.25], [4.58, 10.13, 10.46], [6.72, 1.81, 6.26], [10.42, 4.22, 2.36], [8.88, 0.63, 3.16], [0.68, 6.04, 4.43]], "Sc": [[9.59, 6.38, 5.43], [8.27, 0.58, 7.55], [10.67, 6.17, 8.99]], "Ti": [[2.44, 1.52, 4.38], [10.22, 8.67, 7.27], [5.9, 6.07, 1.25], [5.78, 9.3, 0.59], [1.4, 0.06, 1.46], [1.77, 4.98, 5.47], [7.26, 8.16, 8.35], [9.81, 9.39, 10.19], [1.12, 1.02, 9.35], [0.47, 5.41, 1.12], [7.05, 10.77, 2.88], [10.58, 2.99, 7.81], [7.32, 8.92, 5.48], [5.25, 1.02, 5.59]], "Zr": [[5.07, 0.76, 9.11], [4.49, 8.98, 4.16]]}}, "density": {"method": "The volume that VASP's r²SCAN+rVV10 gave after the learned potential's quench.", "known_error": "It was 4% from the measured density (root mean square) in 45 oxide glasses and dense films.", "g_per_cm3": 4.32}, "thermal_conductivity": {"method": "Calculated by the harmonic theory of Allen and Feldman, in r²SCAN+rVV10 without spin, by our plane-wave PAW DFT code. That relaxed the cell's atoms again at its volume, to 0.003 eV/Å, and found its force constants by perturbation theory, at 500 eV and Γ. They were interpolated to 4×4×4 wavevectors, with the long-ranged forces of the Born charges. A mode's diffusivity sums its couplings to the others by the heat flux, and we gave that sum's delta function a Gaussian's standard deviation of 1.1 meV, which is four spacings of the lower half of the modes. The modes have Bose–Einstein statistics, and the structure is frozen at every temperature. Anharmonicity, the long free paths of sound waves, any electrons' heat and a film's interfaces are left out.", "known_error": "It usually reads low, and it failed its check on films. For about 55 bulk oxide glasses at room temperature, it gave a median 0.8 of the measured value, and 0.65 to 1.1 for eight in ten. About a quarter of those were measured as diffusivities, which we multiplied by our own heat capacities. For 19 oxide and nitride films the median was 0.8 too, but that range was 0.5 to 1.6, and it predicted the changes between one laboratory's films no better than assuming none. In–Zn and In–Ga–Zn oxides read 0.45 to 0.75, and no oxide of Hf or Zr could be checked. Other temperatures are nearly unchecked, and the cold values can be much lower still, as Si₃N₄'s was at 100 K.", "at_300_k_w_per_m_k": 0.977, "along_x_y_and_z_at_300_k_w_per_m_k": [1.05, 0.917, 0.967], "by_temperature_w_per_m_k": {"100 K": 0.472, "150 K": 0.669, "200 K": 0.807, "250 K": 0.906, "300 K": 0.977, "400 K": 1.07, "500 K": 1.12, "600 K": 1.15}}, "dielectric_response": {"method": "Perturbation theory in r²SCAN+rVV10 by our DFT code, on a shifted 2×2×2 mesh, with the ions' part from the harmonic modes at Γ. One soft mode can dominate that part in a cell.", "known_error": "These weren't themselves checked against measurements. In 356 oxide cells both constants were a median 2% above those of a method in VASP, whose static constant erred by about 25% against measured oxides. That one was 1.6 to 1.8 times too high for five of nine films with much La or Zr, and only 0.4 to 0.6 of the four highest measured constants, those of Nb₂O₅, SrTa₂O₆, LaLuO₃ and a bismuth borate.", "electronic_dielectric_constant": 5.03, "static_dielectric_constant": 26.9, "mean_born_charges_e": {"Nb": 6.25, "O": -2.58, "Sc": 4.27, "Ti": 5.23, "Zr": 5.49}}, "run_times": ["r²SCAN+rVV10 relaxation, perturbation theory with a field and Allen–Feldman sums in our DFT code (101 atoms): 620 s on 16 vCPUs (AMD EPYC)."]}